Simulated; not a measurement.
{"formula": "PdPb2", "space_group": "I4/mcm", "property": "the elastic constants, and the bulk, shear and Young's moduli, in a hybrid", "method": {"name": "small strains in a hybrid, starting from the crystal as relaxed in r²SCAN0", "program": "dft", "run_in": "r²SCAN0", "in_general": "The crystal is strained slightly along each independent direction, in the hybrid that relaxed it and its own magnetic order. Each cell's atoms are relaxed on a coarse k-mesh, and r²SCAN's change of stress on a fine one corrects for that, except in a magnetic or correlated insulator, or where a strain nearly closes r²SCAN's gap. The moduli are Hill's means at 0 K. The DFT code relaxes the crystal and each strained cell's atoms, and gives the stresses. Our own scripts combine them and fit the constants.", "caveats": ["Those differ slightly, which adds to the error of any difference between the runs, and can by itself fail a check."]}, "caution": "Some of these results are doubtful; see the notes after them.", "values": {"bulk_modulus_in_GPa": 79, "shear_modulus_in_GPa": null, "Young's_modulus_in_GPa": null}, "structure": {"cell": {"a": 6.804, "c": 5.996}, "sites": [["Pd", "4a", 0, 0, 0.25], ["Pb", "8h", 0.1635, 0.6635, 0]], "relaxed_in": "r²SCAN0", "starting_structure": "a measured one from the Crystallography Open Database"}, "notes_on_the_results": {"notes": ["There are no reliable elastic constants in r²SCAN0. The stiffness against some strain depends too strongly on the k-mesh. With 216 k-points on the coarse mesh in place of 125, the bulk and shear moduli are 78.2 and 17.4 GPa, and single strains' stiffnesses move by up to 66%.", "A linear fit to the stresses all the same gives, in GPa, C₁₁ = 130, C₁₂ = 58.1, C₁₃ = 56.7, C₃₃ = 111, C₄₄ = 6.4, C₆₆ = 23.3 (atoms relaxed under strains of about 2%, x along a and y in the plane of a and b). Hill's mean of those gives a bulk modulus of 79.0 GPa and a shear modulus of 16.2 GPa. These numbers may be far off, and don't count as results.", "Of them, the bulk modulus does hold on both meshes."], "on_the_method": {"caveats": ["There are no reliable elastic constants in r²SCAN0. The stiffness against some strain depends too strongly on the k-mesh. With 216 k-points on the coarse mesh in place of 125, the bulk and shear moduli are 78.2 and 17.4 GPa, and single strains' stiffnesses move by up to 66%."]}}, "run_times": {"this_calculation": ["r²SCAN relaxation in a fixed cell for the elastic constants, 5 runs (6 atoms, 12×12×12 k-mesh): from 16 s (3 steps) to 1.7 min (5 steps) on 16 vCPUs, summing to 4.6 min.", "r²SCAN0 relaxation in a fixed cell for the elastic constants, 4 runs (6 atoms, 5×5×5 k-mesh): from 1.9 min to 5.4 min (both of those: 3 steps) on 16 vCPUs (AMD EPYC), summing to 13 min.", "r²SCAN single point for the elastic constants, 8 runs (6 atoms): from 4 s to 32 s (both of those: 6×6×6 k-mesh) on 4 vCPUs, summing to 3.1 min.", "r²SCAN single point for the elastic constants, 4 runs (6 atoms, 12×12×12 k-mesh): 7 to 13 s each on 16 vCPUs (AMD EPYC), summing to 43 s.", "r²SCAN0 single point for the elastic constants, 4 runs (6 atoms, 6×6×6 k-mesh): 44 to 64 s each on 16 vCPUs (AMD EPYC), summing to 3.6 min.", "Together these used 5.9 vCPU-hours."]}}